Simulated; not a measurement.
{"formula": "YBr3", "space_group": "R-3", "property": "band gap under pressure", "method": {"name": "r²SCAN+rVV10, from cells of slightly less and more volume with the shape and atoms relaxed, at 0 K", "program": "dft", "known_error": "In our tests of r²SCAN on nine mostly stiff crystals without moments, the gap's dE/d ln V was on average 1.0 eV from the measured one and its dE/dP 7 meV per GPa, though a soft crystal's error per GPa can be many times that."}, "notes": ["Its molecules, chains or layers are only weakly bound to one another, so the modulus, and any slope per GPa, is rough.", "The remaining notes are on the crystal's structure and ground state.", "The gap of a halide in r²SCAN+rVV10 is typically 25 to 35% too narrow, by our tests."], "values": {"gap_slope_with_pressure_meV_per_GPa": -307, "gap_slope_with_log_volume_eV": 3.74, "least_direct_gap_slope_with_log_volume_eV": 2.43, "hydrostatic_bulk_modulus_GPa": 12.2}, "structure": {"cell": {"a": 7.064, "c": 18.998}, "sites": [["Y", "6c", 0, 0, 0.1663], ["Br", "18f", 0.0009, 0.3501, 0.4163]], "relaxed_in": "r²SCAN+rVV10", "starting_structure": "a calculated one from the Materials Cloud three-dimensional crystals database, as copied in the data set Massive Atomic Diversity"}, "ground_state": {"method": "r²SCAN+rVV10", "program": "dft", "energy_above_hull_meV_per_atom": 0, "band_gap_eV": 4.23, "magnetic_order": "none"}, "notes_on_the_results": {"notes": ["With 2% less and more volume (steps of 0.02 in ln V), and the shape and atoms relaxed, the pressure changes by +0.27 and −0.22 GPa, which is a bulk modulus of 12.2 GPa. Each 1% of volume changes a by 0.25% and c by 0.51%.", "The r²SCAN+rVV10 gap changes by −75 meV when squeezed and by +75 meV when stretched, so dE/d ln V is 3.74 eV and dE/dP is −306.6 meV per GPa.", "The least direct gap changes by −49 meV when squeezed and by +49 meV when stretched, so its dE/d ln V is 2.43 eV and its dE/dP is −199.4 meV per GPa."]}, "run_times": {"this_property": ["r²SCAN+rVV10 relaxation in a fixed cell, 5 runs (8 atoms, 162 k-points): from 7 s (2 steps) to 9 s (3 steps) on 16 vCPUs (AMD EPYC), summing to 39 s.", "r²SCAN+rVV10 single point with band energies, 3 runs (8 atoms, 50 k-points, bands at 15 k-points): 8 to 9 s each on 4 vCPUs (AMD EPYC), summing to 25 s.", "Together these used 12 vCPU-minutes."]}}